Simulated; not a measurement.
{"formula": "Mg2[B2O4(OH)](OH)", "space_group": "P2_1/c", "property": "electric field gradients and quadrupole couplings", "method": {"name": "r²SCAN", "program": "dft", "known_error": "In our tests on 74 crystals, 83 quadrupole couplings of various elements lay typically 10% from the measured ones, and within 25% four times in five, though small ones can be far off."}, "notes": ["The gradients are for atoms at rest. Vzz is the tensor's principal value of largest size. A coupling is the size of eQVzz/h, for the isotope's tabulated quadrupole moment Q (Stone, IAEA, INDC(NDS)-0833, 2021). A site's number counts its element's sites in the structure's order.", "Our tests had no ²H. Where water or a CH₃, NH₃ or NH₄ group turns, a measured coupling is an average, and can be far smaller.", "The remaining notes are on the crystal's structure and ground state.", "The gap in r²SCAN is typically 20 to 30% too narrow, by our tests."], "caution": "Some of these results are doubtful; see the notes after them.", "structure": {"cell": {"a": 3.12, "b": 10.386, "c": 12.582, "beta": 95.99}, "sites": [["Mg", "4e", 0.2089, 0.0788, 0.4125], ["Mg", "4e", 0.2632, 0.6371, 0.4953], ["H", "4e", 0.186, 0.118, 0.1951], ["H", "4e", 0.358, 0.7421, 0.1616], ["B", "4e", 0.1241, 0.0485, 0.8066], ["B", "4e", 0.2613, 0.1685, 0.6379], ["O", "4e", 0.1044, 0.0502, 0.2475], ["O", "4e", 0.218, 0.0439, 0.9142], ["O", "4e", 0.2247, 0.1551, 0.748], ["O", "4e", 0.2761, 0.2082, 0.1007], ["O", "4e", 0.2804, 0.0621, 0.5763], ["O", "4e", 0.2936, 0.7054, 0.0912]], "relaxed_in": "r²SCAN", "starting_structure": "a measured one from the Crystallography Open Database"}, "values": {"sites": {"Mg1": {"Vzz_1e21_V_per_m2": -0.67, "asymmetry": 0.38, "isotope": "25Mg", "quadrupole_coupling_size_MHz": 3.22, "highest_NQR_line_MHz": 0.94}, "Mg2": {"Vzz_1e21_V_per_m2": -0.99, "asymmetry": 0.89, "isotope": "25Mg", "quadrupole_coupling_size_MHz": 4.75, "highest_NQR_line_MHz": 1.28}, "H1": {"Vzz_1e21_V_per_m2": 2.16, "asymmetry": 0.14, "isotope": "2H", "quadrupole_coupling_size_MHz": 0.149, "highest_NQR_line_MHz": 0.117}, "H2": {"Vzz_1e21_V_per_m2": 4.14, "asymmetry": 0.04, "isotope": "2H", "quadrupole_coupling_size_MHz": 0.286, "highest_NQR_line_MHz": 0.218}, "B1": {"Vzz_1e21_V_per_m2": 2.67, "asymmetry": 0.27, "Vzz_axis": "at 89° to its shortest bond (to O)", "isotope": "11B", "quadrupole_coupling_size_MHz": 2.62, "highest_NQR_line_MHz": 1.33}, "B2": {"Vzz_1e21_V_per_m2": 2.74, "asymmetry": 0.38, "Vzz_axis": "at 89° to its shortest bond (to O)", "isotope": "11B", "quadrupole_coupling_size_MHz": 2.69, "highest_NQR_line_MHz": 1.38}, "O1": {"Vzz_1e21_V_per_m2": 8.39, "asymmetry": 0.65, "isotope": "17O", "quadrupole_coupling_size_MHz": 5.2, "highest_NQR_line_MHz": 1.46}, "O2": {"Vzz_1e21_V_per_m2": -6.02, "asymmetry": 0.88, "isotope": "17O", "quadrupole_coupling_size_MHz": 3.72, "highest_NQR_line_MHz": 1.0}, "O3": {"Vzz_1e21_V_per_m2": 9.19, "asymmetry": 0.38, "isotope": "17O", "quadrupole_coupling_size_MHz": 5.69, "highest_NQR_line_MHz": 1.66}, "O4": {"Vzz_1e21_V_per_m2": -5.8, "asymmetry": 0.84, "isotope": "17O", "quadrupole_coupling_size_MHz": 3.59, "highest_NQR_line_MHz": 0.975}, "O5": {"Vzz_1e21_V_per_m2": -6.52, "asymmetry": 0.67, "isotope": "17O", "quadrupole_coupling_size_MHz": 4.04, "highest_NQR_line_MHz": 1.13}, "O6": {"Vzz_1e21_V_per_m2": 11.8, "asymmetry": 0.12, "isotope": "17O", "quadrupole_coupling_size_MHz": 7.33, "highest_NQR_line_MHz": 2.19}}}, "ground_state": {"method": "r²SCAN", "program": "dft", "energy_above_hull_meV_per_atom": 0, "magnetic_order": "none"}, "notes_on_the_results": {"notes": ["By Löwdin's projections, B1's p orbital along the axis of Vzz holds 0.53 electrons, and the two across it 0.62 each on average; B2's p orbital along the axis of Vzz holds 0.53 electrons, and the two across it 0.63 each on average. These counts move charge from anions to cations, so they compare only between sites with like neighbours, and to about 0.03 electron. In our tests an imbalance of under 0.2 electron followed the gradient poorly.", "Where the asymmetry is near 1, Vzz's sign and axis say little."]}, "run_times": {"this_property": ["r²SCAN single point with electric field gradients (48 atoms, 108 k-points): 15 s on 16 vCPUs (AMD EPYC).", "r²SCAN single point (48 atoms, 108 k-points): 25 s on 16 vCPUs (AMD EPYC).", "Together these used 11 vCPU-minutes."]}}